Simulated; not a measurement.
{"formula": "Mg3BiN", "space_group": "Pm-3m", "property": "point defect", "of": {"defect": "O on N's site"}, "method": {"name": "DD-RSH-CAM supercell at one k-point, with the atoms held where r²SCAN left them after a search in PBEsol, and corrected for its size", "program": "VASP 6.6.1, with our DFT code for the band gap and the permittivities, and pydefect 0.10.1 for the correction", "known_error": "Seventeen donors' levels were 0.19 eV from measured ones on average, but the six deeper than 0.1 eV were 0.4 off and the worst 1.7."}, "notes": ["Charges from +1 to −1 were calculated, in a supercell of 50 atoms whose images lie 9.8 Å apart. There, at one mean-value k-point, away from Γ, VASP relaxed nine defect structures with PBEsol, and then, with r²SCAN, the best at each charge that the defect held. A relaxation stops, often at its first step in the second functional, once it is predicted to gain under 4 meV more in the first or 8 meV in the second, and that gain is counted. One that runs out of steps may have up to 50 meV left. The size correction (after Kumagai and Oba) uses a static permittivity of 27.", "Only the nearest neighbours are listed, so longer bonds may be left out.", "A shallow level's depth isn't the hybrid's own, since the model takes its mass and permittivity from the study in r²SCAN.", "The remaining notes are on the crystal's structure and ground state.", "Without spin–orbit coupling, the gap in r²SCAN of a compound of Pb, Bi or Po can be far wider than the real one, as it is in PbTe and Bi₂Te₃.", "With spin–orbit coupling a gap in r²SCAN is usually too narrow, so it needn't be nearer the real one than the gap without."], "caution": "Some of these results are doubtful; see the notes after them.", "structure": {"cell": {"a": 4.396}, "sites": [["Mg", "3c", 0, 0.5, 0.5], ["Bi", "1a", 0, 0, 0], ["N", "1b", 0.5, 0.5, 0.5]], "relaxed_in": "r²SCAN", "starting_structure": "a calculated one from the Open Quantum Materials Database"}, "values": {"host_band_gap_eV": 1.12, "stable_charges": [1, 0], "transition_levels": [{"charges": "+1/0", "above_valence_band_eV": 1.12, "below_conduction_band_eV": 0.0, "kind": "shallow donor"}]}, "ground_state": {"method": "r²SCAN", "program": "our DFT code", "energy_above_hull_meV_per_atom": 0, "magnetic_order": "none"}, "notes_on_the_results": {"notes": ["VASP then ran DD-RSH-CAM on two of the defect's structures and on the perfect cell, with the atoms held. Those are the states that were stable in r²SCAN or might become so, and the hybrid hasn't tested any other charge. The valence-band top is the perfect cell's highest level, moved by r²SCAN's step from its k-point to the true top, and the gap of 1.1 eV is DD-RSH-CAM's by our DFT code. These values leave out spin–orbit coupling, which narrows the ground state's gap by 0.41 eV. DD-RSH-CAM's share of exact exchange falls from 100% at short range to 8% at long range, which is the inverse of the crystal's electronic permittivity, and is half way between at 0.4 Å.", "As the Fermi level rises through the gap, the defect's charge goes from +1 to 0. (+1/0) is shallow: no deeper state of its electron was found, and a hydrogen-like model with a calculated band mass of 0.23 free-electron masses binds it by under 0.01 eV. No negative state was found to be stable in the gap.", "Counting from the valence-band top, the study from r²SCAN's energies, in HSE06's gap of 1.3 eV, has (+1/0) shallow, under 0.01 eV from the conduction-band bottom by a hydrogen-like model.", "At a charge of +1, it has 6 Mg at 2.22 to 2.28 Å, where N had 6 Mg at 2.20 Å.", "In DD-RSH-CAM some of the charge is in a band at a charge of 0, so that state is left out.", "At a charge of −1 the extra electrons spread widely from each of the search's usual starting structures that settled in PBEsol, whose conduction band lies too low. So three distorted starting structures were relaxed again at a k-point where that band lies 0.35 eV higher. None gave a settled structure with those electrons localised in the gap. A DX centre isn't ruled out.", "These further numbers aren't settled. A state at a charge of 0 isn't counted, since some of the charge is in a band. If it is counted, then by DD-RSH-CAM's own states, at +1 and 0, (+1/0) lies 0.54 eV inside the conduction band. The energy of so spread an electron depends on the cell. At its one k-point, the perfect crystal's lowest empty level lies 0.94 eV above the conduction-band bottom, and the electron gains up to 0.17 eV by exchange with itself."]}, "run_times": {"this_property": ["Our DFT code, r²SCAN DFPT permittivity and Born charges with their ground state (5 atoms, 256 k-points, 864-point k-mesh for the density and further k-points of its own for the field's response): 76 s on 4 vCPUs (AMD EPYC).", "Our DFT code, RPA@r²SCAN dielectric matrix at one q-point with its ground state (5 atoms, 4 k-points, 762 empty bands, 150 eV screening cutoff): 12 s on 4 vCPUs (Intel Xeon).", "Our DFT code, DD-RSH-CAM single point (5 atoms, 256 k-points): 9 s on 16 vCPUs (AMD EPYC).", "Our DFT code, DD-RSH-CAM's screened stand-in single point with band energies (5 atoms, 256 k-points, bands at 3 k-points): 27 s on 16 vCPUs (Intel Xeon).", "Our DFT code, r²SCAN single point (5 atoms, 108 k-points): 5 s on 4 vCPUs (AMD EPYC).", "Our DFT code, HSE06 single point with band energies (5 atoms, 256 k-points, bands at 3 k-points): 24 s on 16 vCPUs (Intel Xeon).", "Our DFT code, r²SCAN single point with band energies (5 atoms, 256 k-points, bands at 4 k-points): 8 s on 4 vCPUs (Intel Xeon).", "Our DFT code, r²SCAN DFPT Γ-point phonons, permittivity and Born charges with their ground state (5 atoms, 256 k-points, 2,048-point k-mesh for the density and further k-points of its own for the field's response): 2.0 min on 4 vCPUs (Intel Xeon).", "pydefect, finite-size charge corrections, 9 runs: 1 to 2 s each on 4 vCPUs, summing to 17 s.", "Its runs, timed or not, include those on the perfect crystal, and the semilocal search for the defect's structures."]}}